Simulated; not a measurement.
{"formula": "Rb7EuFe6O2(PO4)8", "space_group": "P-1", "property": "relaxed structure and formation energy", "method": {"name": "r²SCAN+U (U = 2.5 eV on Fe)", "program": "dft", "known_error": "On oxides and halides with a U in our tests, it missed measured formation enthalpies by 0.03 eV per atom and volumes by 1% on average. Its competing phases and elements may have used any of our builds. Put on one zero, their energies agreed within 0.13 meV per atom in nine of ten, but about one magnetic run in fifty ended in another state."}, "notes": ["A learned potential took the relaxation's first steps, and DFT finished it. No distortion of lower symmetry was looked for, except any that an order of spins or orbitals brings, so the crystal may be unstable against one.", "The hull is built from a list of measured and predicted phases of these elements, in the same method. Most of those were relaxed by a learned potential and then loosely by DFT, which in a few left the potential's cell as it was.", "The energies of the metals with a U, and of O₂, F₂ and Cl₂, each have a shift that is fitted to measured formation enthalpies.", "A label such as Rb1 counts that element's sites, in the structure's order.", "Our list of phases has no other structure of this formula, so none was compared.", "r²SCAN puts Eu's filled 4f levels too high, which narrows the gap of a compound of divalent Eu or closes it, and its volume can be 5% too small. It also binds trivalent Eu too weakly, by about 0.6 eV for each Eu atom beyond its usual error, in our test against measurement.", "Beside the open 4f shell of trivalent Ce, Eu or Yb, the gap in r²SCAN+U usually opens at the 4f levels, and was 4 to 8 times too narrow in our tests on five oxides.", "r²SCAN+U can choose the wrong magnetic order, or give one to a crystal that really has none."], "caution": "Some of these results are doubtful; see the notes after them.", "structure": {"cell": {"a": 9.324, "b": 9.93, "c": 10.029, "alpha": 92.02, "beta": 93.95, "gamma": 116.08}, "sites": [["Rb", "1a", 0, 0, 0], ["Rb", "2i", 0.126, 0.975, 0.3754], ["Rb", "2i", 0.1823, 0.4398, 0.9064], ["Rb", "2i", 0.4257, 0.791, 0.6587], ["Eu", "1g", 0, 0.5, 0.5], ["Fe", "2i", 0.3353, 0.0933, 0.7551], ["Fe", "2i", 0.3418, 0.4222, 0.2774], ["Fe", "2i", 0.3452, 0.8937, 0.0337], ["P", "2i", 0.0589, 0.7573, 0.783], ["P", "2i", 0.2902, 0.3307, 0.5704], ["P", "2i", 0.3045, 0.7338, 0.3075], ["P", "2i", 0.4107, 0.2321, 0.0387], ["O", "2i", 0.08, 0.6288, 0.712], ["O", "2i", 0.1166, 0.2704, 0.218], ["O", "2i", 0.1265, 0.7828, 0.9316], ["O", "2i", 0.1471, 0.9032, 0.7092], ["O", "2i", 0.165, 0.3914, 0.5547], ["O", "2i", 0.2075, 0.7141, 0.4287], ["O", "2i", 0.2155, 0.1751, 0.6283], ["O", "2i", 0.2424, 0.8053, 0.199], ["O", "2i", 0.2834, 0.5801, 0.2497], ["O", "2i", 0.3175, 0.2189, 0.9004], ["O", "2i", 0.3215, 0.086, 0.1085], ["O", "2i", 0.339, 0.3058, 0.4297], ["O", "2i", 0.4122, 0.3672, 0.1195], ["O", "2i", 0.413, 0.7332, 0.9724], ["O", "2i", 0.4335, 0.4407, 0.6632], ["O", "2i", 0.432, 0.0071, 0.8765], ["O", "2i", 0.4834, 0.8379, 0.3551]], "relaxed_in": "r²SCAN+U (U = 2.5 eV on Fe)", "before_relaxation": {"source": "a calculated one from the Materials Project", "space_group": "P-1", "cell": {"a": 9.432, "b": 10.043, "c": 10.143, "alpha": 91.96, "beta": 94.09, "gamma": 116.32}, "sites": [["Rb", "1a", 0, 0, 0], ["Rb", "2i", 0.1255, 0.9754, 0.3746], ["Rb", "2i", 0.1766, 0.4392, 0.9043], ["Rb", "2i", 0.4273, 0.7909, 0.6577], ["Eu", "1g", 0, 0.5, 0.5], ["Fe", "2i", 0.3347, 0.0945, 0.7542], ["Fe", "2i", 0.3435, 0.4234, 0.2772], ["Fe", "2i", 0.3439, 0.8921, 0.0339], ["P", "2i", 0.0585, 0.7562, 0.7833], ["P", "2i", 0.2877, 0.3325, 0.5728], ["P", "2i", 0.3063, 0.7352, 0.3085], ["P", "2i", 0.4108, 0.2316, 0.0383], ["O", "2i", 0.0805, 0.6298, 0.7122], ["O", "2i", 0.1169, 0.2729, 0.2173], ["O", "2i", 0.126, 0.7805, 0.9318], ["O", "2i", 0.1461, 0.9035, 0.7115], ["O", "2i", 0.1594, 0.3876, 0.561], ["O", "2i", 0.2096, 0.7144, 0.4286], ["O", "2i", 0.2174, 0.1757, 0.629], ["O", "2i", 0.2417, 0.8031, 0.1988], ["O", "2i", 0.2901, 0.5835, 0.2521], ["O", "2i", 0.3183, 0.2196, 0.9], ["O", "2i", 0.3203, 0.085, 0.1073], ["O", "2i", 0.3365, 0.3107, 0.4323], ["O", "2i", 0.411, 0.3651, 0.1192], ["O", "2i", 0.4129, 0.7323, 0.9723], ["O", "2i", 0.4299, 0.4441, 0.6654], ["O", "2i", 0.4327, 0.0059, 0.8765], ["O", "2i", 0.4844, 0.8428, 0.3562]]}}, "values": {"formation_energy_eV_per_atom": -2.411, "energy_above_hull_meV_per_atom": 0, "band_gap_eV": 0.49, "gap_is_direct": false, "least_direct_gap_eV": 0.56, "density_g_per_cm3": 3.76, "volume_Å3_per_atom": 14.82, "magnetic_order": "ferrimagnetic", "kind_of_order_is_decided_in_this_method": false, "net_moment_μB_per_formula_unit": 16.0, "dimensions_of_bonding": 3, "is_polar": false, "nearest_neighbours_Å": {"P–O": 1.52, "Fe–O": 1.89, "Eu–O": 2.28, "Rb–O": 2.78}, "neighbours": {"Rb1": "8 O at 2.85 to 3.14 Å [2 more O at 3.58 Å]", "Rb2": "10 O at 2.86 to 3.59 Å [2 more O at 4.05 to 4.13 Å]", "Rb3": "12 O at 2.78 to 3.67 Å [1 more O at 3.89 Å]", "Rb4": "11 O at 2.81 to 3.51 Å [1 more O at 3.69 Å]", "Eu": "6 O (2 at 2.28 and 4 at 2.34 Å) [EuO₆ octahedron, angles 85 to 95°]", "Fe1 and Fe2": "5 O at 1.89 to 2.05 Å [FeO₅ trigonal bipyramid]", "Fe3": "6 O at 1.98 to 2.13 Å [FeO₆ octahedron, angles 83 to 100°]", "P1, P2, P3 and P4": "4 O at 1.52 to 1.56 Å", "O1 and O6": "1 P at 1.53 Å, 1 Eu at 2.34 Å and 2 Rb at 2.81 to 3.13 Å", "O2 and O4": "1 P at 1.53 to 1.56 Å, 1 Fe at 1.94 to 2.00 Å (P–O–Fe 135 to 143°) and 3 Rb at 3.14 to 3.56 Å", "O3 and O8": "1 P at 1.53 to 1.55 Å, 1 Fe at 2.00 to 2.02 Å (P–O–Fe 128 to 136°) and 2 Rb (1 at 2.96 to 2.97 and 1 at 3.33 to 3.67 Å)", "O5": "1 P at 1.53 Å, 1 Eu at 2.28 Å and 3 Rb (1 at 3.53, 1 at 3.59 and 1 at 3.69 Å)", "O7, O10 and O12": "1 P at 1.54 to 1.56 Å, 1 Fe at 1.94 to 2.05 Å (P–O–Fe 118 to 125°) and 2 Rb at 2.86 to 3.06 Å", "O9 and O13": "1 P at 1.54 Å, 1 Fe at 1.89 to 1.91 Å (P–O–Fe 143 to 144°) and 1 Rb at 3.24 to 3.57 Å", "O11": "1 P at 1.54 Å, 1 Fe at 2.13 Å (P–O–Fe 116°) and 3 Rb (1 at 2.85, 1 at 3.00 and 1 at 3.29 Å)", "O14": "1 P at 1.54 Å, 1 Fe at 2.05 Å (P–O–Fe 123°) and 2 Rb at 2.78 and 3.22 Å", "O15 and O17": "1 P at 1.52 to 1.56 Å, 1 Fe at 1.96 Å (P–O–Fe 127 to 158°) and 2 Rb at 3.14 to 3.51 Å", "O16": "3 Fe (1 at 1.90, 1 at 1.98 and 1 at 1.99 Å) and 1 Rb at 2.99 Å"}, "shortest_distances_of_other_pairs_Å": {"Fe–Fe": 2.87, "Rb–P": 3.36, "Rb–Fe": 3.58, "Rb–Rb": 3.71, "Rb–Eu": 3.92}, "lowest_mixture_of_other_formulas": [{"formula": "RbFeP2O7", "space_group": "P2_1/c", "share_of_atoms": 0.491, "formation_energy_eV_per_atom": -2.406, "structure_is_from": "the Materials Project"}, {"formula": "Rb3Eu(PO4)2", "space_group": "P-3m1", "share_of_atoms": 0.25, "formation_energy_eV_per_atom": -2.74, "structure_is_by_analogy": true}, {"formula": "Fe2O3", "space_group": "R-3c", "share_of_atoms": 0.134, "formation_energy_eV_per_atom": -1.703, "structure_is_from": "the Materials Project"}, {"formula": "Rb3Fe(PO4)2", "space_group": "C2/c", "share_of_atoms": 0.125, "formation_energy_eV_per_atom": -2.382, "structure_is_by_analogy": true}], "energy_above_that_mixture_meV_per_atom": -19}, "notes_on_the_results": {"notes": ["Through its 6 O, Eu shares corners with 6 P. Through its 5 O, Fe1 shares corners with 2 Fe (Fe–O–Fe 127 to 129°) and 4 P. Through its 5 O, Fe2 shares corners with 5 P. Through its 6 O, Fe3 shares an edge with 1 Fe, and corners with 2 Fe (Fe–O–Fe 127 to 129°) and 4 P. Through their 4 O, P1 to P3 each share corners with 1 Eu and 3 Fe. Through its 4 O, P4 shares corners with 4 Fe. That count leaves out Rb.", "The formation energy is relative to bcc Rb, distorted bcc Eu (antiferromagnetic in r²SCAN), Fe's fitted energy, black P (measured enthalpies usually start from red P or else from white P, which lies higher) and O₂'s fitted energy.", "The relaxed crystal is itself among the listed phases, one from the Materials Project, and the Materials Project or the COD lists a sample in its space group.", "Its Eu has a moment of about 6 μB, which marks it as trivalent, or nearly so. The real trivalent ion has no moment in its ground state, since its orbital moment, which is left out here, cancels its spin. r²SCAN+U also puts its one empty majority-spin 4f level at or just above the Fermi level, which closes any real gap or makes it far too narrow.", "The magnetic order is undecided, since the lowest states are too close to rank with confidence.", "Occupations of the d shells' natural orbitals, out of 1 for each spin, with U = 2.5 eV on Fe: Fe1, majority 1.00 × 2, 0.99 × 3 and minority 0.27, 0.17, 0.14, 0.11, 0.10; Fe2, majority 1.00, 0.99 × 4 and minority 0.22, 0.19, 0.14, 0.11, 0.09; Fe3, majority 1.00 × 3, 0.99 × 2 and minority 0.27, 0.22, 0.09 × 2, 0.08.", "The electrons with a U may settle in several states, and this is the lowest that a search found in this cell.", "The band gap runs from the top of the valence bands at the zone-boundary point k = (0.5, 0, 0) in the minority spin to the bottom of the conduction bands at the zone-boundary point k = (0, 0.5, 0) in the other. The least direct gap within one spin lies at the zone-boundary point k = (0.5, −0.5, 0). Here k is in the reciprocal axes of the conventional cell."]}, "run_times": {"relaxation_and_ground_state": ["The learned potential PET-OMat, first guess at the structure, which DFT may not use (56 atoms): 19 s on 4 vCPUs (Intel Xeon).", "r²SCAN+U single point, 8 runs (spin-polarised): from 5 s (112 atoms, 12 k-points, light settings) to 9 s (112 atoms, 24 k-points) on one H100 GPU, summing to 48 s.", "r²SCAN+U single point, 28 runs (spin-polarised): from 40 s (56 atoms, 18 k-points) to 5.3 min (56 atoms, 4×4×4 k-mesh) on 16 vCPUs, summing to 37 min.", "r²SCAN+U single point, 31 runs (56 atoms, spin-polarised): from 36 s (8 k-points, light settings) to 7.7 min (3×3×3 k-mesh, light settings) on 4 vCPUs, summing to 82 min.", "r²SCAN+U search for the lowest filling of the orbitals, 2 runs (56 atoms, 4 k-points, spin-polarised, light settings): 60 s to 15 min each on 16 vCPUs (AMD EPYC).", "r²SCAN+U relaxation, 4 runs (spin-polarised): from 3.2 min (56 atoms, 48 k-points, 7 steps) to 5.2 min (112 atoms, 12 k-points, 8 steps) on 16 vCPUs (AMD EPYC), summing to 17 min.", "r²SCAN+U single point with band energies (56 atoms, 48 k-points, bands at 126 k-points, spin-polarised): 3.9 min on 16 vCPUs (AMD EPYC).", "r²SCAN+U single point with band energies (56 atoms, 48 k-points, bands at 96 k-points, spin-polarised): 8 s on one H100 GPU.", "Together these used 25 vCPU-hours and 56 s of an H100."]}}